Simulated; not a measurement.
{"formula": "CrPd5Cu4", "space_group": "P4/mmm", "property": "plasma frequency and Fermi velocity", "method": {"name": "r²SCAN", "program": "The DFT code and BoltzTraP2 26.3.1", "known_error": "In our tests on 28 metals, its plasma frequencies missed the measured ones by 13% in the median and were mostly too high, most of all in the magnets Fe and FeSn, at 1.7 and 2.6 times the measured."}, "notes": ["BoltzTraP2 interpolated the bands from 3440 irreducible k-points. The sums over the Fermi surface are at 300 K, without spin–orbit coupling. The plasma frequency is Drude's, unscreened. All electrons are taken to have one mean free path λ, which isn't calculated. Correlations that make electrons heavier are left out.", "These are the figures of the magnetic order that is given, and can change much with that order.", "The remaining notes are on the crystal's structure and ground state.", "r²SCAN puts the magnetic metals Cr, Fe and Co too low in energy beside many of their compounds, so one that has been made can seem unstable, most of all where that element is among its competing phases.", "r²SCAN can give a metal moments that are too large, or that the real one lacks, and can choose the wrong order."], "caution": "The crystal's structure or ground state is in some doubt; see the notes after the results.", "values": {"plasma_frequency_eV": 2.97, "rms_fermi_velocity_1e5_m_per_s": 3.37, "resistivity_times_mean_free_path_1e-16_ohm_m2": 22.3, "lowest_plasma_frequency_eV": 2.88, "highest_plasma_frequency_eV": 3.14, "resistivity_times_mean_free_path_along_best_axis_1e-16_ohm_m2": 22.0, "resistivity_times_mean_free_path_along_worst_axis_1e-16_ohm_m2": 22.4}, "structure": {"cell": {"a": 2.983, "c": 15.196}, "sites": [["Cr", "1a", 0, 0, 0], ["Pd", "1d", 0.5, 0.5, 0.5], ["Pd", "2h", 0.5, 0.5, 0.1076], ["Pd", "2h", 0.5, 0.5, 0.3042], ["Cu", "2g", 0, 0, 0.2076], ["Cu", "2g", 0, 0, 0.4023]], "relaxed_in": "r²SCAN", "starting_structure": "a calculated one from the Alexandria database"}, "ground_state": {"method": "r²SCAN", "program": "dft", "energy_above_hull_meV_per_atom": 1, "magnetic_order": "antiferromagnetic"}, "notes_on_the_results": {"notes": ["The plasma frequency is 2.88 eV in the ab plane and 3.14 along c, with a root mean square of 2.97. On their own k-mesh, these sums have 0.40 states per eV and atom at the Fermi level.", "The resistivity times λ is 22.4 × 10⁻¹⁶ Ω m² in the ab plane and 22.0 along c, with a harmonic mean of 22.3.", "The remaining notes are on the crystal's structure and ground state.", "The crystal's relaxation moved far from the starting structure."]}, "run_times": {"this_property": ["r²SCAN single point with band energies, 38 runs (20 atoms, 324 k-points, spin-polarised): from 33 s (bands at 40 k-points) to 1.8 min (bands at 160 k-points) on 16 vCPUs, summing to 49 min.", "BoltzTraP2, band interpolation and Boltzmann transport, 5 runs (20 atoms): from 6 s (32 bands, 40 irreducible k-points) to 25 s (32 bands, 1,309 irreducible k-points) on 4 vCPUs (Intel Xeon), summing to 59 s.", "BoltzTraP2, band interpolation and Boltzmann transport (20 atoms, 32 bands, 3,440 irreducible k-points): 72 s on 32 vCPUs (AMD EPYC).", "Together these used 14 vCPU-hours."]}}